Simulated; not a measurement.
{"formula": "SrCaZnP2", "space_group": "Cmc2_1", "property": "self-trapping of a carrier as a small polaron", "of": {"carrier": "electron"}, "method": {"name": "r²SCAN supercell at one k-point, searched from several distortions in PBEsol, with the carrier's self-interaction avoided by taking its energy from an orbital of the distorted, neutral cell and its forces from a run with a twentieth of it", "program": "VASP 6.6.1, with our DFT code for the permittivities", "known_error": "In 34 cases in oxides and halides, of which only three were free holes, it agreed with measurement on whether a carrier traps itself."}, "notes": ["A starting distortion around a single atom was calculated for Ca, Zn and Sr, and for no other element.", "Only a few of the crystal's bonds and sites were distorted, so a trap elsewhere isn't ruled out."], "values": {"trapping_energy_eV": 0.0}, "structure": {"cell": {"a": 4.075, "b": 16.369, "c": 7.348}, "sites": [["Sr", "4a", 0, 0.0315, 0], ["Ca", "4a", 0, 0.2065, 0.33], ["Zn", "4a", 0, 0.3789, 0.1061], ["P", "4a", 0, 0.171, 0.7285], ["P", "4a", 0, 0.4235, 0.7988]], "relaxed_in": "r²SCAN", "starting_structure": "a calculated one, made by putting other elements into a structure from the Materials Project or the Crystallography Open Database and relaxing it with the learned potential PET-OMat"}, "ground_state": {"method": "r²SCAN", "program": "our DFT code", "energy_above_hull_meV_per_atom": 62, "magnetic_order": "none"}, "notes_on_the_results": {"notes": ["The supercell has 50 atoms, and its images lie 11.0 Å apart. In that cell, at one mean-value k-point, away from Γ, VASP relaxed four starting distortions with PBEsol, in which none bound the electron, and then the likeliest of them with r²SCAN. In r²SCAN, at that k-point, the undistorted cell's lowest empty orbital is 39% on Zn, 27% on Ca, 18% on Sr and 15% on P, counting only what lies within spheres about the atoms, which would miss much of it if it is s-like.", "No self-trapped electron was found. From the likeliest starting structure it spread too far to count as localised in both functionals, even when the forces that it exerts on the atoms were artificially increased. So the trapping energy is given as 0. A large polaron, wider than the cell, isn't ruled out.", "The remaining notes are on the crystal's structure and ground state.", "The crystal lies 62 meV per atom above another structure of this formula, one from OQMD in space group Cmc2_1 too but with its atoms arranged differently.", "At its size, the gap in r²SCAN is typically 20 to 40% too narrow, by our tests, and can be under half the real one."]}, "run_times": {"this_property": ["Our DFT code, r²SCAN single point (10 atoms, 48 k-points): 10 s on 4 vCPUs (AMD EPYC).", "Our DFT code, r²SCAN DFPT Γ-point phonons, permittivity and Born charges with their ground state (10 atoms, 120 k-points, 630-point k-mesh for the density and further k-points of its own for the field's response): 1.8 min on 16 vCPUs (AMD EPYC)."]}}